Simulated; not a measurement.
{"formula": "CsMnCl3", "space_group": "Pm-3m", "property": "magnetic ordering temperature, exchange couplings and magnons", "method": {"name": "r²SCAN+U+rVV10 (U = 1.7 eV on Mn) fit to collinear orders' energies, with a classical Monte Carlo", "program": "The DFT code and UppASD 6.0.2", "known_error": "On oxides and fluorides with a U it was mostly too low, and came within a quarter of the measured ordering temperature for 7 of 9 in our first test but only 1 of 11 in a second, where it gave 0.1 to 2 times the measured one, and it was far too high for a ferromagnetic iodide."}, "notes": ["The couplings are from the energies of collinear orders, with the relaxed crystal held. 12 runs were made, in cells of up to 20 atoms. The k-meshes have 24 to 75 points.", "The magnons are from linear spin-wave theory without anisotropy.", "The Curie–Weiss temperature is much rougher than an ordering temperature, and can have the wrong sign where couplings compete.", "A coupling's neighbours are the number of such pairs that an atom of its first site has, on average.", "With the same couplings, quantum spins S would have mean-field and Curie–Weiss temperatures (S + 1)/S times as large as these classical ones.", "With a U the couplings and magnons may still be too strong. Classical spins order too low, which can hide that in the temperature.", "The remaining notes are on the crystal's structure and ground state.", "In our tests on five chlorides and bromides, the gap in r²SCAN with a U was up to 1.5 eV too narrow.", "r²SCAN+U+rVV10 can choose the wrong magnetic order, or give one to a crystal that really has none."], "structure": {"cell": {"a": 5.093}, "sites": [["Cs", "1a", 0, 0, 0], ["Mn", "1b", 0.5, 0.5, 0.5], ["Cl", "3c", 0, 0.5, 0.5]], "relaxed_in": "r²SCAN+U+rVV10 (U = 1.7 eV on Mn)", "starting_structure": "a calculated one from the Materials Cloud three-dimensional crystals database, as copied in the data set Massive Atomic Diversity"}, "values": {"neel_temperature_K": 84, "mean_field_temperature_K": 122, "curie_weiss_temperature_K": -153, "model_keeps_the_order": true, "magnon_bandwidth_meV": 13, "fastest_magnon_speed_km_per_s": 5.6, "mean_spins_with_what_they_induce_μB": {"Mn": 5.0}, "chief_couplings": [{"pair": "Mn–Mn", "distance_Å": 5.09, "neighbours": 6, "spins": "opposed", "J_meV": -5.93}, {"pair": "Mn–Mn", "distance_Å": 7.2, "neighbours": 12, "spins": "parallel", "J_meV": -0.34}]}, "measured": ["Measured on CsMnCl3 (trigonal, R-3m): Curie-Weiss temperature -145 K.", "Measured on CsMnCl3 (I, R-3m): Néel temperature 69 K (EPR and antiferromagnetic resonance).", "Measured on CsMnCl3 (CsMnCl3 I (rhombohedral, 9-layer), R-3m): Néel temperature 67 K (neutron diffraction)."], "ground_state": {"method": "r²SCAN+U+rVV10", "program": "dft", "energy_above_hull_meV_per_atom": 0, "magnetic_order": "antiferromagnetic"}, "notes_on_the_results": {"notes": ["They are fitted to E = −Σ J e·e over pairs of unit vectors, so a positive J favours parallel spins. There are 3 couplings, out to 8.8 Å, which take in those of longer bonds. Of the couplings, 1 is too small to tell from none, and taken as none. The fit misses the energies by 0.09 meV per spin, where those energies span 36 meV per spin.", "All of one atom's couplings add up to: Mn +31.5 meV. In such a sum each counts as positive where it favours this order. In the model, parallel spins lie 36 meV per spin above this order, with the structure held.", "In the model this order is stable against every small turn, so no spiral, canting or other order lies lower."]}, "run_times": {"this_property": ["r²SCAN+U+rVV10 single point, 12 runs (spin-polarised): from 8 s (10 atoms, 4×4×4 k-mesh) to 21 s (20 atoms, 32 k-points) on 4 vCPUs (AMD EPYC), summing to 2.7 min.", "UppASD, classical Heisenberg Monte Carlo temperature scan with the model's ground state and spin waves (2 spins and 18 couplings per cell, supercells of some thousands of spins): 30 s on 16 vCPUs (AMD EPYC).", "Together these used 19 vCPU-minutes."]}}